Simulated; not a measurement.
{"formula": "CsCuGaF6", "space_group": "Imma", "property": "a calculation that gave no result", "of": {"calculation": "magnetocrystalline anisotropy", "settings": {"functional": "r2SCAN", "self-consistent": false}}, "method": {"name": "magnetocrystalline anisotropy, for the crystal as relaxed in r²SCAN+U (U = 3 eV on Cu)", "program": "dft"}, "notes": ["The remaining notes are on the crystal's structure and ground state.", "In our tests on five chlorides and bromides, the gap in r²SCAN with a U was up to 1.5 eV too narrow. We have tested no fluoride, whose gap may be several eV too narrow.", "r²SCAN+U can choose the wrong magnetic order, or give one to a crystal that really has none."], "structure": {"cell": {"a": 7.05, "b": 7.393, "c": 10.458}, "sites": [["Cs", "4e", 0, 0.25, 0.6225], ["Cu", "4c", 0.25, 0.25, 0.25], ["Ga", "4a", 0, 0, 0], ["F", "4e", 0, 0.25, 0.317], ["F", "4e", 0, 0.25, 0.9445], ["F", "16j", 0.1897, 0.0447, 0.1208]], "relaxed_in": "r²SCAN+U (U = 3 eV on Cu)", "starting_structure": "a calculated one from the Materials Project"}, "ground_state": {"method": "r²SCAN+U", "program": "dft", "energy_above_hull_meV_per_atom": 0, "magnetic_order": "antiferromagnetic"}, "notes_on_the_results": {"notes": ["The anisotropy is not settled, since the spins' response to spin–orbit coupling could not be solved in second variation. Self-consistent runs, which don't need that response, weren't made."]}, "run_times": {"this_calculation": ["r²SCAN single point with force-theorem magnetic anisotropy, stopped by an error (18 atoms, 45 k-points, spin-polarised): 16 s on 16 vCPUs (AMD EPYC).", "r²SCAN single point (18 atoms, 45 k-points, spin-polarised): 29 s on 4 vCPUs (AMD EPYC).", "pymatgen, Ewald sums of magnetic dipoles: 1 s on 4 vCPUs (Intel Xeon).", "Together these used 6.3 vCPU-minutes."]}}